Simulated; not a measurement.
{"formula": "TaPt9In2", "space_group": "P4/mmm", "property": "orbital make-up of the electronic states", "method": {"name": "r²SCAN, with Löwdin's projections of the states", "program": "our DFT code", "known_error": "In our tests on 61 crystals, our DFT code and VASP agreed within 0.05 eV on a centre and 1 point on a share nine times in ten, but another choice of orbitals often changes a share by 10 to 60% of itself, and typically moves a centre by 0.1 eV, or by 0.3 for an early metal's d and 0.7 for a metal's p."}, "notes": ["Our DFT code projects the states on free atoms' orbitals, made orthogonal by Löwdin's method, and our own script averages over energy, so counts and shares are approximate.", "A shell's centre is the mean energy of the middle 80% of its filled states, over all its element's atoms, and its marks are the means around their 10% and 90% points. Its count includes its share of the bonds, so a formally empty shell has one too.", "Energies are from the Fermi level, and states are counted down to −12 eV, or −17 for Ta 5d, In 5s and In 5p. A shell may have gaps between its marks, so its centre is a mean and needn't be a level. Weight in a distant band can pull a mark far out, and the centre too.", "Densities of states are of both spins, and are converged to about 5%, except beside narrow peaks and in dips. Those at the Fermi level are averaged over about 0.1 eV, so beside a steep edge they take in its tail.", "The rest of the states lies in shells that aren't named, such as most elements' outer s, or in no orbital, as between the atoms. Most metals' empty p shells aren't projected on, so their neighbours' counts and shares take in part of that weight.", "These states are calculated without spin–orbit coupling, which would split In 5p, Pt 5d and Ta 5d."], "values": {"filled_shells": {"Ta 5d": {"electrons_per_atom": 3.7, "centre_eV": -4.17, "lower_mark_eV": -6.8, "upper_mark_eV": -1.3}, "Pt 5d": {"electrons_per_atom": 9.0, "centre_eV": -3.47, "lower_mark_eV": -6.0, "upper_mark_eV": -1.1}, "In 5s": {"electrons_per_atom": 1.2, "centre_eV": -6.42, "lower_mark_eV": -9.2, "upper_mark_eV": -0.9}, "In 5p": {"electrons_per_atom": 2.1, "centre_eV": -4.77, "lower_mark_eV": -7.8, "upper_mark_eV": -1.7}}, "states_at_the_fermi_level_per_eV_per_atom": 0.38, "mean_states_per_eV_per_atom_in_ranges_from_the_fermi_level": {"−1.5 to 0 eV": 0.78, "−0.3 to 0 eV": 0.57, "0 to 0.3 eV": 0.28, "0 to 1.5 eV": 0.42}, "shares_at_the_fermi_level_percent": {"Pt 5d": 88, "In 5p": 3, "Ta 5d": 2, "In 5s": 1, "the rest": 5}, "states_at_the_fermi_level_per_eV_per_atom_of_its_element": {"Ta 5d": 0.089, "Pt 5d": 0.45, "In 5s": 0.032, "In 5p": 0.078}}, "structure": {"cell": {"a": 4.004, "c": 11.969}, "sites": [["Ta", "1a", 0, 0, 0], ["Pt", "1c", 0.5, 0.5, 0], ["Pt", "2e", 0, 0.5, 0.5], ["Pt", "2h", 0.5, 0.5, 0.3295], ["Pt", "4i", 0, 0.5, 0.158], ["In", "2g", 0, 0, 0.335]], "relaxed_in": "r²SCAN", "starting_structure": "a calculated one from the Alexandria database"}, "ground_state": {"method": "r²SCAN", "program": "our DFT code", "energy_above_hull_meV_per_atom": 0, "magnetic_order": "none"}, "notes_on_the_results": {"notes": ["Within 1.5 eV of the Fermi level the density of states, per eV and atom and averaged over about 0.1 eV, is highest (1.23) at the lower end of that range. Within 1.5 eV of the Fermi level it is lowest (0.082) at +0.50 eV."]}, "run_times": {"this_property": ["Our DFT code, r²SCAN single point with density of states (12 atoms, 243 k-points, 1,536-point k-mesh for the density of states): 32 s on 16 vCPUs (AMD EPYC)."]}}